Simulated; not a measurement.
{"material": "amorphous Si₅₈B₄₂ oxynitride with 47% N", "nominal_atomic_percent": {"B": 17.15, "N": 27.81, "O": 31.36, "Si": 23.68}, "how_its_cells_were_made": "The learned potential PET-MAD-S 1.6 cooled 6 melts of about 100 atoms (starting temperature 4000 to 4300 K) at 110 to 120 K/ps, with its pressure corrected to DFT's, to 45% of their starting temperature, and then to 300 K in a few ps. VASP, in r²SCAN+rVV10 without spin, then relaxed each glass's atoms and volume at 0 K. Springs kept the hot anions from pairing. So fast a quench leaves more disorder than a real glass has, and the composition may really crystallise or unmix.", "caution": "Some of these results are doubtful; see the notes after them.", "cell": "Number 2 of 6. One cell's values scatter about the glass's.", "atoms_in_the_cell": {"B": 17, "N": 27, "O": 31, "Si": 23}, "structure": {"method": "A learned potential's quench, last relaxed in r²SCAN+rVV10 by our DFT code.", "cubic_cell_side_angstrom": 10.438, "positions_angstrom": {"B": [[0.86, 1.61, 8.95], [6.19, 6.72, 3.45], [9.85, 10.12, 1.55], [6.0, 5.37, 9.89], [4.27, 1.61, 0.08], [5.06, 6.96, 5.78], [4.65, 6.26, 1.49], [8.6, 2.41, 3.07], [2.87, 7.77, 0.23], [10.29, 3.73, 4.89], [1.76, 9.67, 5.82], [2.67, 7.76, 2.04], [6.24, 2.67, 3.58], [4.89, 4.62, 3.46], [10.42, 5.03, 8.7], [1.44, 1.15, 2.42], [7.03, 8.5, 9.73]], "N": [[3.09, 9.92, 5.26], [4.85, 5.33, 0.36], [9.39, 8.91, 2.19], [3.78, 2.69, 0.7], [1.65, 7.38, 1.04], [5.14, 5.88, 2.83], [2.79, 0.93, 2.85], [9.65, 7.41, 6.75], [4.93, 0.58, 9.98], [6.05, 3.96, 4.11], [3.89, 7.46, 1.28], [8.14, 7.59, 9.12], [9.15, 5.12, 8.02], [7.35, 1.76, 3.53], [10.01, 5.17, 5.11], [1.18, 3.33, 5.39], [2.97, 8.72, 9.59], [0.51, 9.58, 5.07], [10.2, 5.58, 10.05], [1.43, 2.57, 2.1], [0.53, 0.08, 2.37], [9.61, 3.01, 3.88], [9.07, 2.7, 1.64], [0.39, 5.15, 2.37], [4.98, 5.59, 6.09], [5.94, 7.42, 4.68], [3.58, 3.88, 3.49]], "O": [[5.84, 3.45, 6.83], [0.34, 8.38, 9.15], [7.64, 1.96, 9.81], [2.18, 4.84, 0.32], [0.29, 7.48, 3.74], [7.41, 6.98, 2.85], [1.31, 0.4, 9.41], [6.77, 0.52, 1.27], [5.85, 9.92, 5.63], [1.52, 2.1, 7.84], [4.91, 10.0, 3.11], [1.73, 9.43, 7.18], [7.3, 5.39, 10.36], [7.3, 9.87, 9.3], [9.36, 0.29, 0.46], [8.31, 9.0, 5.15], [9.38, 9.73, 7.45], [2.5, 8.67, 3.05], [3.78, 3.92, 8.74], [2.09, 5.77, 4.52], [10.3, 2.32, 9.55], [5.2, 2.01, 2.87], [7.07, 9.48, 3.2], [7.62, 5.42, 5.93], [4.31, 10.15, 7.73], [4.39, 7.89, 6.52], [1.13, 4.65, 8.04], [5.61, 8.28, 9.33], [5.8, 5.34, 8.55], [3.18, 3.96, 6.45], [7.04, 8.36, 0.74]], "Si": [[6.72, 0.65, 10.13], [6.23, 0.57, 2.77], [4.76, 4.53, 7.52], [0.02, 3.45, 2.36], [1.56, 9.36, 8.79], [2.59, 4.25, 4.85], [3.61, 4.27, 10.32], [7.81, 8.37, 2.1], [0.94, 5.8, 0.84], [9.4, 8.28, 8.26], [4.51, 9.43, 9.17], [8.54, 5.95, 9.46], [3.39, 10.0, 3.57], [9.64, 8.96, 6.02], [6.31, 4.54, 5.69], [4.4, 9.5, 6.28], [9.12, 5.81, 6.43], [0.28, 9.07, 3.36], [9.09, 1.88, 0.15], [6.77, 8.91, 4.76], [0.55, 5.94, 3.94], [3.23, 2.54, 2.44], [1.66, 3.48, 7.05]]}}, "density": {"method": "The volume that VASP's r²SCAN+rVV10 gave after the learned potential's quench.", "known_error": "It was 4% from the measured density (root mean square) in 45 oxide glasses and dense films.", "g_per_cm3": 2.49}, "thermal_conductivity": {"method": "Calculated by the harmonic theory of Allen and Feldman, in r²SCAN+rVV10 without spin, by our plane-wave PAW DFT code. That relaxed the cell's atoms again at its volume, to 0.003 eV/Å, and found its force constants by perturbation theory, at 500 eV and Γ. They were interpolated to 4×4×4 wavevectors, with the long-ranged forces of the Born charges. A mode's diffusivity sums its couplings to the others by the heat flux, and we gave that sum's delta function a Gaussian's standard deviation of 2 meV, which is four spacings of the lower half of the modes. The modes have Bose–Einstein statistics, and the structure is frozen at every temperature. Anharmonicity, the long free paths of sound waves, any electrons' heat and a film's interfaces are left out.", "known_error": "It usually reads low, and it failed its check on films. For about 55 bulk oxide glasses at room temperature, it gave a median 0.8 of the measured value, and 0.65 to 1.1 for eight in ten. About a quarter of those were measured as diffusivities, which we multiplied by our own heat capacities. For 19 oxide and nitride films the median was 0.8 too, but that range was 0.5 to 1.6, and it predicted the changes between one laboratory's films no better than assuming none. In–Zn and In–Ga–Zn oxides read 0.45 to 0.75, and no oxide of Hf or Zr could be checked. Other temperatures are nearly unchecked, and the cold values can be much lower still, as Si₃N₄'s was at 100 K.", "at_300_k_w_per_m_k": 1.08, "along_x_y_and_z_at_300_k_w_per_m_k": [1.24, 0.888, 1.11], "by_temperature_w_per_m_k": {"100 K": 0.428, "150 K": 0.659, "200 K": 0.838, "250 K": 0.975, "300 K": 1.08, "400 K": 1.23, "500 K": 1.33, "600 K": 1.39}}, "dielectric_response": {"method": "Perturbation theory in r²SCAN+rVV10 by our DFT code, on a shifted 2×2×2 mesh, with the ions' part from the harmonic modes at Γ. One soft mode can dominate that part in a cell.", "known_error": "These weren't themselves checked against measurements. In 356 oxide cells both constants were a median 2% above those of a method in VASP, whose static constant erred by about 25% against measured oxides. That one was 1.6 to 1.8 times too high for five of nine films with much La or Zr, and only 0.4 to 0.6 of the four highest measured constants, those of Nb₂O₅, SrTa₂O₆, LaLuO₃ and a bismuth borate.", "electronic_dielectric_constant": 2.96, "static_dielectric_constant": 5.9, "mean_born_charges_e": {"B": 2.07, "N": -2.07, "O": -1.79, "Si": 3.32}}, "notes_on_the_results": {"caution": ["In this cell, as last relaxed in r²SCAN+rVV10 by our DFT code, boron has only two neighbours within 2 Å at 1 of 17 sites. The learned potential's fast quench often leaves such atoms, which a real glass needn't have. In r²SCAN+rVV10, cells with them typically have a harmonic mode at 1,800 to 2,100 cm⁻¹, which cells without them lack."]}, "run_times": ["r²SCAN+rVV10 relaxation, perturbation theory with a field and Allen–Feldman sums in our DFT code (98 atoms): 377 s on 16 vCPUs (AMD EPYC)."]}